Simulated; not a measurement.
{"formula": "LiSrN", "space_group": "P4_2/mmc", "property": "Seebeck coefficient against doping and temperature", "of": {"carriers": "electrons"}, "method": {"name": "Boltzmann equation at a constant relaxation time, on r²SCAN's bands with spin–orbit coupling", "program": "The DFT code and BoltzTraP2 26.3.1", "known_error": "In our tests on 18 doped crystals with gaps under 1 eV in r²SCAN, it missed 76 measured coefficients by 24 μV/K in the median, and nine in ten by under 100."}, "notes": ["BoltzTraP2 interpolated the bands from 109 k-points that symmetry leaves distinct, and misses further points near the edges by about 1 meV.", "Each mass is that of one parabolic band with as many electrons and the same conductivity or Seebeck coefficient. Those are of the electrons alone, and count the undoped crystal's own among them.", "The values without an axis are for grains of all orientations side by side.", "While one sign of carrier conducts, the coefficient depends on how the relaxation time changes with energy, and not on its length. The second set of values has scattering in proportion to the density of states, which in doped crystals missed measurements by more, nearly always falling short, and sometimes had the wrong sign.", "The highest power factor is sought among the dopings of 10¹⁷ to 10²¹ per cm³ that give the coefficient the carriers' own sign, and leave the Fermi level within 0.5 eV of the gap.", "Doping only moves the Fermi level in the static crystal's bands, which is crude at 10²¹ per cm³. Phonon drag and polarons are left out, and whether the crystal can be so doped or so heated isn't calculated."], "caution": "Some of these results are doubtful; see the notes after them.", "structure": {"cell": {"a": 3.911, "c": 7.059}, "sites": [["Li", "2a", 0, 0, 0], ["Sr", "2f", 0.5, 0.5, 0.25], ["N", "2c", 0, 0.5, 0]], "relaxed_in": "r²SCAN", "starting_structure": "a calculated one from the Materials Project"}, "values": {"net_doping_per_cm3": [1e+18, 1e+19, 1e+20, 1e+21], "seebeck_coefficient_microvolt_per_K": {"300 K": [-330, -149, -41, null], "600 K": [-417, -229, -81, null], "900 K": [-323, -276, -115, null]}, "seebeck_coefficient_with_scattering_by_density_of_states_microvolt_per_K": {"300 K": [-279, -109, -21, null], "600 K": [-367, -180, -45, null], "900 K": [-349, -225, -69, null]}, "seebeck_coefficient_by_axis_microvolt_per_K": {"a": {"300 K": [-330, -149, -41, null], "600 K": [-418, -230, -81, null], "900 K": [-349, -277, -115, null]}, "c": {"300 K": [-329, -148, -41, null], "600 K": [-415, -229, -80, null], "900 K": [-291, -274, -115, null]}}, "conductivity_over_relaxation_time_1e18_per_ohm_m_s": {"300 K": [0.1, 0.98, 8.5, null], "600 K": [0.096, 0.93, 8.3, null], "900 K": [0.21, 0.91, 8.1, null]}, "conductivity_over_relaxation_time_by_axis_1e18_per_ohm_m_s": {"a": {"300 K": [0.085, 0.83, 7.2, null], "600 K": [0.081, 0.79, 7.1, null], "900 K": [0.18, 0.77, 6.9, null]}, "c": {"300 K": [0.13, 1.3, 11, null], "600 K": [0.12, 1.2, 11, null], "900 K": [0.28, 1.2, 10, null]}}, "undoped_seebeck_coefficient_microvolt_per_K": {"600 K": -398, "900 K": -286}, "undoped_seebeck_coefficient_with_scattering_by_density_of_states_microvolt_per_K": {"600 K": -544, "900 K": -370}, "undoped_seebeck_coefficient_by_axis_microvolt_per_K": {"a": {"600 K": -462, "900 K": -329}, "c": {"600 K": -322, "900 K": -235}}, "undoped_conductivity_over_relaxation_time_1e18_per_ohm_m_s": {"600 K": 0.012, "900 K": 0.17}, "undoped_conductivity_over_relaxation_time_by_axis_1e18_per_ohm_m_s": {"a": {"600 K": 0.0099, "900 K": 0.14}, "c": {"600 K": 0.017, "900 K": 0.23}}, "undoped_carriers_of_each_sign_per_cm3": {"600 K": 1.1e+17, "900 K": 1.6e+18}, "fermi_level_above_the_conduction_band_bottom_eV": {"300 K": [-0.03, 0.05, 0.26, null], "600 K": [-0.12, 0.01, 0.24, null], "900 K": [-0.17, -0.04, 0.23, null]}, "conductivity_mass_in_electron_masses": {"300 K": [0.28, 0.29, 0.33, null], "600 K": [0.3, 0.3, 0.34, null], "900 K": [0.31, 0.32, 0.35, null]}, "seebeck_mass_in_electron_masses": {"300 K": [0.28, 0.28, 0.3, null], "600 K": [0.28, 0.29, 0.3, null], "900 K": [0.29, 0.29, 0.31, null]}, "highest_power_factor_over_relaxation_time_1e10_W_per_m_K2_s": {"300 K": 2.2, "600 K": 6.0, "900 K": 11}, "doping_at_that_power_factor_per_cm3": {"300 K": 1e+19, "600 K": 4e+19, "900 K": 7e+19}, "seebeck_coefficient_at_that_power_factor_microvolt_per_K": {"300 K": -131, "600 K": -132, "900 K": -133}, "gap_of_these_bands_eV": 0.62}, "ground_state": {"method": "r²SCAN", "program": "dft", "energy_above_hull_meV_per_atom": 0, "magnetic_order": "none"}, "notes_on_the_results": {"notes": ["The undoped crystal's own electrons and holes change the coefficient by 10 μV/K or more up to 10¹⁸ per cm³ at 900 K, and the second set's often at heavier doping and lower temperature too. Those values hang on the gap, and on giving electrons and holes the same relaxation time. r²SCAN usually makes a gap too narrow. HSE06 gives these bands a gap of 1.14 eV.", "The bands have a gap of 0.62 eV, against a gap of 0.63 eV without spin–orbit coupling.", "Within 0.3 eV of their bottom, the conduction bands have minima at Γ (one valley).", "The undoped values hang on the gap, and the coefficient above all on the assumption that electrons and holes have the same relaxation time. At 300 K the gap is too wide for the sums to give them.", "A null Seebeck coefficient at one doping is where the Fermi level would lie over 0.5 eV beyond the gap, which wasn't calculated.", "The remaining notes are on the crystal's structure and ground state.", "At its size, the gap in r²SCAN is typically 20 to 40% too narrow, by our tests, and can be under half the real one."]}, "run_times": {"this_property": ["r²SCAN+SOC single point with band energies, 2 runs (6 atoms, 192 k-points): 9 s (bands at 50 k-points) and 9 s (bands at 74 k-points) on 16 vCPUs (AMD EPYC).", "r²SCAN+SOC single point with band energies (6 atoms, 192 k-points, bands at 21 k-points): 18 s on 4 vCPUs (Intel Xeon).", "BoltzTraP2, band interpolation and Boltzmann transport (6 atoms, 8 bands, 109 irreducible k-points): 5 s on 4 vCPUs (AMD EPYC).", "BoltzTraP2, band interpolation and search for valleys (6 atoms, 8 bands, 109 irreducible k-points): 3 s on 4 vCPUs (AMD EPYC).", "Together these used 6.5 vCPU-minutes."]}}